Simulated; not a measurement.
{"material": "amorphous SiO₂/largely crystalline HfO₂ with an oxide layer of 75% Po and 25% Dy", "family": "dipole layers between amorphous silica and largely crystalline hafnia", "design": {"dopant": "Dy", "codopant": "Po", "share": 75}, "added_cations_1e14_per_cm2": {"Dy": 1.81, "Po": 5.44}, "method": "Learned potentials made this structure. NEP89 quenched the two films, and PET-MAD relaxed them, and then, with every mass set to 25 u, melted the middle of the stack at 5000 K, held it at 3200 K for 4.5 ps, cooled it to 1400 K in 9 ps and then to 100 K, and relaxed it. r²SCAN in our DFT code at 500 eV (PAW, Γ point, dipole correction) then relaxed it for up to 12 steps, towards 0.12 eV/Å. Atoms tagged 0 stayed where the potentials put them, and those tagged 2 moved as one body. The undoped stacks' and crystalline oxides' values were calculated beforehand in our DFT code, with the same PAW files. A threshold shift is the vacuum step of a blank, which is the same stack with a layer of HfO₂, less this stack's. The learned potential is poor for open 4f shells, so it melted Y in place of Dy, and only the DFT relaxation tells the two apart. There Dy is trivalent, with its 4f electrons held in the core, so their levels are left out of the gap.", "check_against_measurements": "This method missed its check: for six elements, differences between mean shifts were 0.32 V off, where 0.25 was allowed and predicting no change gives 0.44. That supports a large change's direction, and not its size. The other quantities are unchecked. Measured with Dy alone, in other stacks: about −0.25 V from a 1 nm cap, of which an unknown share reached the interface (Van Elshocht et al., Journal of Vacuum Science and Technology B 27, 209, 2009). No measured shift was compared for Po.", "limits": "There is no silicon channel, gate metal or fixed charge, and the layer was put at the interface by hand. The potentials have no explicit long-range electrostatics. PET-MAD's energies favour large dipoles more than r²SCAN's do, so it probably exaggerates differences between layers. The slab's free faces can set its gap. The melt's height is fixed by an assumed volume for each oxide, which the added thickness mostly repeats.", "note": "This is one small glass. Its step scatters from glass to glass by 0.6 to 1.2 V, depending on the layer, so only the mean of many is a prediction. A state's shares are as our DFT code divides it among the atoms, and another division would give other shares.", "caution": "Some of these results are doubtful; see the notes after them.", "zero_of_the_shifts": "The blank only adds HfO₂ to HfO₂, which should shift nothing, yet its vacuum step lies 0.26 ± 0.05 V from that of the stack with no layer, for an unknown cause. So the zero of these shifts is unsure by about that much, and those from the blank were mostly more negative than the measured ones.", "threshold_shift_of_all_cells_V": {"mean": -0.756, "standard_error": 0.068, "cells": 127, "mean_from_the_stack_with_no_layer": -0.495}, "r2SCAN": {"vacuum_step_hafnia_less_silica_eV": 1.425, "slab_gap_eV": 2.231, "highest_filled_state_shares": {"Si": 0.0, "O": 0.96, "Hf": 0.04, "Po": 0.0, "Dy": 0.0}, "lowest_empty_state_shares": {"Si": 0.04, "O": 0.48, "Hf": 0.0, "Po": 0.48, "Dy": 0.0}, "threshold_shift_V": -2.276, "largest_force_left_eV_per_angstrom": 0.415, "dopants": {"Dy": {"effective_coordination_number": 5.58, "oxygen_bond_angstrom": 2.308, "share_of_its_oxygens_on_Si": 0.25, "share_of_its_oxygens_on_Hf": 0.75}, "Po": {"effective_coordination_number": 3.75, "oxygen_bond_angstrom": 2.079, "share_of_its_oxygens_on_Si": 0.32, "share_of_its_oxygens_on_Hf": 0.58}}, "Si_O_Si_bridges": 41, "oxygens_on_one_Si": 13, "O_O_bonds": 0}, "structure_from_the_learned_potentials": {"cell_angstrom": [10.5, 10.5, 30.0], "elements": "Si O Si O O O O O O Si O O O O Si Si O Si O Si O O O O Si O Si Si O O Si O O Si Si Si O O O Si O Si O O O Si Si Si Si O O O O O O O O O O O Si Si O O Si O O Si O O O O O O O Hf Hf O O Hf O O O Hf O O Hf O Hf O O Hf O Hf O O Hf Hf O O Hf O O Hf O O O O Hf Hf Hf O O O O O Hf O Hf O O O O O O O O Hf Hf O O O Hf Hf Hf O O O O O O Hf Hf O Po O Dy O O Po Po Po O O Dy O O O O O Po O O O O O Po", "tags": "00010100001101010001111001111001111101100101001000011001000111011110001111212111112121212121211111221211212122221112212222211211122122121222122211111111111111111111111", "positions_angstrom": [[9.522, 5.212, 6.66], [1.116, 10.161, 7.871], [8.882, 2.516, 6.653], [6.61, 0.255, 15.805], [2.77, 6.05, 5.828], [8.969, 4.454, 10.439], [8.828, 3.955, 5.876], [6.67, 3.954, 9.226], [2.35, 8.626, 5.946], [1.227, 9.735, 6.281], [2.991, 6.569, 15.436], [5.972, 8.556, 12.694], [7.623, 1.512, 6.386], [1.694, 10.153, 12.2], [9.323, 7.994, 6.6], [3.373, 4.435, 9.39], [2.025, 3.406, 5.565], [4.542, 7.228, 9.111], [2.175, 1.933, 7.616], [2.862, 0.377, 11.347], [7.1, 0.766, 13.208], [0.758, 1.801, 9.764], [2.584, 1.962, 11.66], [5.944, 7.46, 8.292], [6.15, 8.318, 6.912], [4.35, 10.404, 11.757], [9.446, 5.451, 14.711], [10.404, 8.336, 9.497], [2.759, 0.198, 9.727], [8.635, 5.38, 8.028], [1.447, 2.0, 6.159], [6.644, 9.693, 10.43], [6.115, 2.204, 11.16], [1.85, 6.219, 14.349], [9.357, 4.024, 11.98], [1.394, 2.813, 10.912], [1.71, 0.561, 5.438], [4.247, 3.11, 9.658], [4.533, 8.217, 10.38], [3.375, 7.465, 6.396], [9.518, 6.581, 5.818], [7.436, 1.763, 12.026], [7.717, 8.217, 6.492], [4.255, 5.748, 9.742], [3.365, 7.484, 8.021], [2.111, 4.739, 6.542], [0.205, 1.5, 16.862], [8.258, 4.146, 9.003], [6.875, 0.624, 7.553], [3.033, 4.495, 7.837], [9.944, 7.774, 8.106], [8.522, 1.234, 20.853], [0.223, 3.166, 11.913], [5.924, 9.937, 7.005], [8.842, 2.826, 8.251], [8.42, 1.053, 10.893], [4.935, 7.755, 5.941], [0.576, 4.932, 7.04], [10.242, 9.147, 5.912], [1.051, 7.848, 10.388], [8.074, 10.26, 10.011], [5.778, 2.675, 9.657], [5.98, 1.523, 8.545], [9.305, 9.202, 10.266], [5.403, 9.2, 11.345], [8.117, 6.274, 14.972], [1.958, 7.558, 13.304], [1.67, 0.915, 8.768], [10.326, 1.927, 6.282], [8.086, 10.448, 8.398], [2.037, 4.166, 10.271], [0.881, 0.042, 17.146], [6.548, 1.076, 18.496], [3.958, 9.738, 15.026], [1.314, 4.57, 24.557], [3.05, 10.365, 17.329], [8.32, 6.014, 23.027], [1.191, 0.921, 20.897], [9.563, 5.189, 13.061], [9.955, 6.485, 20.045], [7.281, 4.522, 17.591], [1.267, 2.509, 16.221], [6.562, 2.179, 22.551], [10.254, 2.384, 20.39], [1.308, 2.126, 24.495], [0.357, 6.311, 14.989], [3.063, 3.422, 24.134], [8.532, 9.282, 16.819], [6.564, 3.429, 24.138], [5.822, 3.223, 14.49], [4.817, 9.82, 24.554], [2.987, 1.725, 20.257], [10.061, 7.422, 22.536], [2.604, 4.954, 19.836], [6.908, 3.595, 20.025], [1.877, 4.673, 18.064], [6.706, 9.783, 17.863], [4.083, 7.207, 17.336], [6.567, 10.149, 22.741], [8.32, 9.826, 24.552], [6.657, 1.747, 20.341], [3.067, 4.893, 22.742], [1.26, 6.055, 20.923], [6.325, 7.611, 20.439], [10.064, 10.148, 22.73], [3.354, 3.764, 15.127], [3.062, 2.172, 22.546], [2.19, 5.075, 13.278], [4.818, 0.763, 23.032], [10.067, 8.675, 24.12], [1.315, 0.76, 23.019], [10.056, 2.176, 22.54], [3.118, 6.941, 19.177], [5.034, 5.84, 20.816], [4.804, 9.184, 17.641], [8.316, 2.134, 24.503], [4.818, 6.011, 23.031], [4.094, 3.573, 19.552], [3.069, 8.674, 24.124], [6.578, 7.427, 22.545], [3.071, 7.42, 22.541], [3.069, 10.145, 22.733], [4.811, 4.572, 24.562], [8.129, 6.47, 20.829], [0.246, 8.196, 19.389], [1.317, 7.378, 24.49], [4.812, 1.102, 20.936], [5.72, 4.838, 19.087], [9.224, 4.302, 17.761], [8.327, 7.383, 24.502], [6.566, 4.899, 22.748], [4.539, 5.052, 17.317], [8.315, 0.767, 23.025], [1.316, 6.006, 23.023], [2.938, 3.329, 17.002], [4.81, 2.129, 24.508], [4.672, 8.674, 20.789], [4.822, 7.379, 24.5], [8.316, 4.577, 24.559], [10.066, 4.893, 22.738], [9.729, 6.225, 18.01], [6.572, 8.676, 24.13], [10.063, 3.423, 24.13], [1.318, 9.82, 24.545], [4.446, 7.88, 14.102], [8.182, 3.083, 12.534], [6.352, 5.18, 15.641], [2.395, 8.43, 17.137], [9.715, 4.282, 19.8], [2.68, 8.508, 20.493], [0.427, 8.663, 12.737], [8.526, 10.223, 14.992], [5.185, 5.705, 13.64], [7.305, 9.08, 19.563], [0.178, 8.286, 17.278], [5.516, 7.345, 15.744], [9.49, 4.214, 15.746], [2.99, 10.2, 19.35], [5.882, 6.867, 18.578], [9.438, 1.322, 15.779], [4.1, 4.051, 13.331], [1.611, 3.322, 20.502], [0.071, 9.241, 14.633], [10.022, 2.234, 18.207], [2.687, 1.762, 18.282], [4.156, 1.472, 16.416], [5.121, 1.082, 14.67]]}, "structure_after_r2SCAN": {"cell_angstrom": [10.5, 10.5, 30.0], "elements": "Si O Si O O O O O O Si O O O O Si Si O Si O Si O O O O Si O Si Si O O Si O O Si Si Si O O O Si O Si O O O Si Si Si Si O O O O O O O O O O O Si Si O O Si O O Si O O O O O O O Hf Hf O O Hf O O O Hf O O Hf O Hf O O Hf O Hf O O Hf Hf O O Hf O O Hf O O O O Hf Hf Hf O O O O O Hf O Hf O O O O O O O O Hf Hf O O O Hf Hf Hf O O O O O O Hf Hf O Po O Dy O O Po Po Po O O Dy O O O O O Po O O O O O Po", "tags": "00010100001101010001111001111001111101100101001000011001000111011110001111212111112121212121211111221211212122221112212222211211122122121222122211111111111111111111111", "positions_angstrom": [[9.522, 5.212, 6.66], [1.116, 10.161, 7.871], [8.882, 2.516, 6.653], [6.55, -0.1, 15.719], [2.77, 6.05, 5.828], [8.994, 4.442, 10.41], [8.828, 3.955, 5.876], [6.67, 3.954, 9.226], [2.35, 8.626, 5.946], [1.227, 9.735, 6.281], [3.062, 6.257, 15.381], [5.947, 8.51, 12.725], [7.623, 1.512, 6.386], [1.813, 9.986, 12.18], [9.323, 7.994, 6.6], [3.369, 4.424, 9.397], [2.025, 3.406, 5.565], [4.542, 7.228, 9.111], [2.175, 1.933, 7.616], [2.9, 0.323, 11.335], [7.146, 0.7, 13.185], [0.749, 1.784, 9.761], [2.562, 1.898, 11.662], [5.944, 7.46, 8.292], [6.15, 8.318, 6.912], [4.422, 10.422, 11.697], [9.389, 5.511, 14.577], [10.504, 8.372, 9.446], [2.772, 0.199, 9.705], [8.635, 5.38, 8.028], [1.447, 2.0, 6.159], [6.75, 9.604, 10.476], [6.132, 2.189, 11.165], [1.9, 6.002, 14.304], [9.352, 4.012, 11.951], [1.391, 2.778, 10.93], [1.71, 0.561, 5.438], [4.26, 3.111, 9.657], [4.567, 8.222, 10.372], [3.375, 7.465, 6.396], [9.518, 6.581, 5.818], [7.455, 1.735, 12.047], [7.717, 8.217, 6.492], [4.24, 5.75, 9.737], [3.365, 7.484, 8.021], [2.111, 4.739, 6.542], [0.115, 1.212, 16.79], [8.258, 4.146, 9.003], [6.875, 0.624, 7.553], [3.033, 4.495, 7.837], [9.944, 7.774, 8.106], [8.385, 0.812, 20.711], [0.205, 3.132, 11.911], [5.924, 9.937, 7.005], [8.842, 2.826, 8.251], [8.435, 1.082, 10.862], [4.935, 7.755, 5.941], [0.576, 4.932, 7.04], [10.242, 9.147, 5.912], [1.193, 7.839, 10.237], [8.134, 10.258, 10.017], [5.79, 2.669, 9.672], [5.98, 1.523, 8.545], [9.437, 9.268, 10.229], [5.452, 9.176, 11.367], [8.179, 6.514, 14.792], [2.044, 7.342, 13.286], [1.67, 0.915, 8.768], [10.326, 1.927, 6.282], [8.086, 10.448, 8.398], [2.033, 4.125, 10.266], [0.81, -0.257, 16.932], [6.456, 0.631, 18.37], [3.862, 9.525, 15.03], [1.143, 4.114, 24.421], [2.95, 9.985, 17.235], [8.148, 5.559, 22.891], [1.021, 0.522, 20.743], [9.565, 5.264, 12.926], [9.834, 6.098, 19.953], [7.326, 4.164, 17.561], [1.01, 2.458, 16.277], [6.391, 1.723, 22.415], [10.11, 1.991, 20.298], [1.136, 1.67, 24.358], [0.405, 6.108, 14.953], [2.892, 2.966, 23.998], [8.508, 8.98, 16.736], [6.393, 2.973, 24.002], [5.902, 3.011, 14.6], [4.646, 9.364, 24.418], [2.821, 1.304, 20.107], [9.89, 6.966, 22.4], [2.636, 4.607, 19.875], [6.741, 3.139, 19.941], [1.953, 4.458, 18.015], [6.608, 9.356, 17.734], [3.976, 6.812, 17.29], [6.396, 9.693, 22.604], [8.149, 9.371, 24.416], [6.514, 1.288, 20.231], [2.896, 4.437, 22.606], [1.142, 5.655, 20.788], [6.204, 7.19, 20.316], [9.893, 9.692, 22.594], [3.299, 2.966, 14.951], [2.891, 1.716, 22.41], [2.271, 4.805, 13.308], [4.646, 0.307, 22.896], [9.896, 8.22, 23.984], [1.144, 0.304, 22.883], [9.885, 1.72, 22.404], [3.003, 6.607, 19.089], [4.716, 5.273, 20.618], [4.677, 8.786, 17.608], [8.144, 1.678, 24.367], [4.646, 5.555, 22.894], [3.972, 3.117, 19.134], [2.897, 8.218, 23.988], [6.406, 6.971, 22.409], [2.9, 6.964, 22.405], [2.898, 9.689, 22.597], [4.64, 4.116, 24.426], [7.968, 6.027, 20.677], [0.135, 7.827, 19.344], [1.146, 6.923, 24.353], [4.64, 0.692, 20.788], [5.647, 4.356, 18.893], [9.271, 3.935, 17.602], [8.156, 6.927, 24.366], [6.395, 4.444, 22.612], [4.587, 4.666, 17.037], [8.144, 0.311, 22.889], [1.145, 5.55, 22.887], [2.909, 3.018, 17.033], [4.639, 1.673, 24.371], [4.558, 8.234, 20.721], [4.651, 6.924, 24.364], [8.145, 4.121, 24.422], [9.895, 4.437, 22.602], [9.699, 5.871, 17.877], [6.401, 8.221, 23.994], [9.891, 2.967, 23.994], [1.147, 9.364, 24.408], [4.512, 7.716, 14.174], [8.164, 3.1, 12.518], [6.593, 5.018, 15.618], [2.275, 8.065, 17.026], [9.613, 3.92, 19.633], [2.58, 8.124, 20.424], [0.553, 8.486, 12.676], [8.475, 9.93, 14.934], [5.228, 5.484, 13.752], [7.188, 8.625, 19.439], [0.08, 7.957, 17.255], [5.599, 7.179, 15.795], [9.06, 4.214, 15.486], [2.846, 9.801, 19.249], [5.769, 6.409, 18.483], [9.36, 1.052, 15.671], [4.188, 3.816, 13.401], [1.537, 2.948, 20.359], [0.082, 9.113, 14.474], [9.855, 1.809, 18.15], [2.42, 1.377, 18.133], [4.208, 1.159, 16.569], [5.074, 0.972, 14.803]]}, "notes_on_the_results": {"known_limit": "Where our DFT code holds a lanthanide's 4f shell in the core, it uses pslibrary's PAW files with an added f projector. That projector was set by agreement with VASP, so a repeat in VASP isn't wholly independent. "}, "run_times": ["melt and quench of 2 cells with the learned potential PET-MAD, 64 runs (167 atoms): 2,096 to 4,806 s each on 4 vCPUs (AMD EPYC, Intel Xeon).", "r²SCAN relaxation in our DFT code, 128 runs (167 atoms): 538 to 2,374 s each on 16 vCPUs (AMD EPYC, Intel Xeon).", "HSE06 single point in our DFT code, 4 runs (167 atoms): 766 to 1,958 s each on 16 vCPUs (AMD EPYC, Intel Xeon)."]}